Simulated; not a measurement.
{"formula": "MnSn2O2Br2", "space_group": "C2/m", "property": "Bader charges", "method": {"name": "r²SCAN+U+rVV10 (U = 1.7 eV on Mn), with Bader's analysis of the density", "program": "our DFT code", "known_error": "In our tests on over 100 crystals, our DFT code's and VASP's mean charges of an element differed by 0.01 e in the median, and by about 0.3 e at most, in perchlorates, where our DFT code's match a calculation with all the electrons."}, "notes": ["A Bader charge is not an oxidation state: in a salt it's usually smaller, and in an alloy it also counts how the atoms share the space.", "Our own script averages the atoms' charges, and gives any maximum of the density on a bond between two like atoms of a non-metal or metalloid to those atoms.", "The values leave out spin–orbit coupling.", "The remaining notes are on the crystal's structure and ground state.", "In our tests on oxides, the gap in r²SCAN with a U missed measured ones by 0.5 eV on average, and was about as often too wide as too narrow.", "r²SCAN+U+rVV10 can choose the wrong magnetic order, or give one to a crystal that really has none."], "structure": {"cell": {"a": 12.128, "b": 3.682, "c": 8.159, "beta": 124.89}, "sites": [["Mn", "2a", 0, 0, 0], ["Sn", "4i", 0.1841, 0, 0.7822], ["O", "4i", 0.1932, 0, 0.0565], ["Br", "4i", 0.4194, 0, 0.71]], "relaxed_in": "r²SCAN+U+rVV10 (U = 1.7 eV on Mn)", "starting_structure": "a calculated one from the Alexandria database"}, "values": {"mean_charges_e": {"Mn": 1.41, "Sn": 1.35, "O": -1.35, "Br": -0.71}, "mean_basin_volumes_Å3": {"Mn": 11.0, "Sn": 23.6, "O": 13.5, "Br": 32.2}}, "ground_state": {"method": "r²SCAN+U+rVV10", "program": "our DFT code", "energy_above_hull_meV_per_atom": 7, "magnetic_order": "antiferromagnetic"}, "run_times": {"this_property": ["Our DFT code, r²SCAN+U+rVV10 single point with Bader charges (14 atoms, 144 k-points, spin-polarised): 35 s on 16 vCPUs (Intel Xeon)."]}}